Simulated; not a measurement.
{"formula": "DyTiGe", "space_group": "P4/nmm", "property": "optical response and colour of a metal", "method": {"name": "r²SCAN", "program": "our DFT code", "known_error": "In our tests on 21 metals, its reflectance near 633 nm missed the measured one by 4 percentage points in the median, but by 19 to 28 in copper, TiN and AuAl₂, and in an earlier test by 38 in VN."}, "notes": ["The spectrum is that of independent particles, without local fields or spin–orbit coupling. The free electrons' damping isn't calculated, but taken as 0.1 eV. The transitions between bands are smeared by 0.1 eV, and their lifetimes, which would smooth peaks and dips, are left out.", "A reflectance is a flat surface's at normal incidence, and the colour is that of its mirror reflection in daylight. They and ε are means over polarisations. The film is free-standing and has that mean ε, and the sunlight is AM1.5G. The sphere is far smaller than the wavelength, and a value for a range is a mean over photon energy. The dip is the lowest clear local minimum from 390 to 750 nm, and its place is only rough.", "These are the figures of the magnetic order that is given, and can change much with that order. The plasma energy and colour can be far off if the moments are false. The 4f electrons of Dy are held in the core, so every transition from or to them is missing.", "The lowest plasmon is taken as the first energy at which ε₁ rises through zero with an ε₂ under 2, or under 5 if that zero is sharp. The strongest peak of energy loss can lie far higher. Over 8 eV ε₁ often grazes zero, so the plasmon can be many eV wide, and another zero could have counted. Its energy hasn't been tested against measurement.", "The remaining notes are on the crystal's structure and ground state.", "Dy is calculated as trivalent, with its 4f electrons held in the core, so their moment and levels are left out. Its PAW file is pslibrary's, regenerated with an added f projector that was set by agreement with VASP.", "r²SCAN can give a metal moments that are too large, or that the real one lacks, and can choose the wrong order."], "caution": "The crystal's structure or ground state is in some doubt; see the notes after the results.", "values": {"unscreened_plasma_energy_of_free_electrons_eV": 2.81, "least_unscreened_plasma_energy_over_polarisations_eV": 1.74, "polarisation_of_plasmon_and_onset": "across c", "lowest_plasmon_eV": 15.71, "interband_onset_eV": null, "reflectance_percent": {"450 nm": 51, "550 nm": 45, "633 nm": 47, "650 nm": 46}, "permittivity_at_633_nm": {"ε1": 10, "ε2": 18}, "dip_in_reflectance": {"wavelength_nm": 720, "reflectance_percent": 41}, "interband_ε2": {"0.5 eV": 16, "0.75 eV": 16, "1 eV": 16, "1.25 eV": 22, "1.5 eV": 18, "2 eV": 19, "3 eV": 12, "5 eV": 8.2}, "colour_CIELAB": {"L*": 74, "a*": 2, "b*": -4, "C*": 5}, "sunlight_absorbed_by_an_opaque_piece_percent": 53, "daylight_through_a_10_nm_film_percent": 25, "width_of_hyperbolic_range_eV": 0.0, "absorption_of_a_small_sphere_in_water_um2_per_um3": {"400 to 700 nm": 14, "700 to 1350 nm": 5.4}, "mean_interband_ε2_from_800_to_2500_nm": 18}, "structure": {"origin_choice": 2, "cell": {"a": 4.033, "c": 7.716}, "sites": [["Dy", "2c", 0.25, 0.25, 0.348], ["Ti", "2a", 0.75, 0.25, 0], ["Ge", "2c", 0.25, 0.25, 0.7577]], "relaxed_in": "r²SCAN", "starting_structure": "a measured one from the Crystallography Open Database"}, "ground_state": {"method": "r²SCAN", "program": "our DFT code", "energy_above_hull_meV_per_atom": 0, "magnetic_order_without_4f_moments": "ferromagnetic"}, "notes_on_the_results": {"notes": ["The free electrons' plasma energy is 2.81 eV (3.2 across c and 1.7 along c). The plasmon is given for light polarised across c, where the crystal conducts best. That polarisation's ε₁ first rises through zero at 0.64 eV, but with an ε₂ of 20 that is too damped to count as a plasmon. The lowest zero that is sharp, or has little loss, is the plasmon at 15.71 eV.", "Up to 8 eV, the mean ε₂ of the transitions between bands has local peaks of 22 at 1.3 eV, 20 at 2.6 eV and 11 at 7.0 eV. For light polarised across c, the ε₂ of the transitions between bands is already over 1 at 0.3 eV, the lowest energy that is looked at, so no onset is given. A clear window, in which it stays under 1 just above the plasmon, is looked for only where the plasmon lies under 5 eV.", "At 633 nm, depending on the polarisation, it reflects 48% across c and 44% along c, a contrast of 4 points.", "Between 0.5 and 5 eV, a small sphere of it in water absorbs with its most prominent peak at 1.63 eV, where its cross-section for each volume is 8.4 μm² per μm³ and ε is 2.1 + 14i for the polarisation that absorbs most. By 5 eV that cross-section has risen further, to 50. The sphere's plasmon needs ε₁ near −3.5 and a small ε₂.", "From 2.64 eV to 3.29 eV, ε₁ is negative for one polarisation and positive for another, and that is the widest of several such stretches. But to count as hyperbolic it has to be larger in size than ε₂ in both, and no such range is 0.05 eV wide. Within that stretch it comes nearest at 3.17 eV, where ε is −1.3 + 10i across c and 1.1 + 9.2i along c.", "The remaining notes are on the crystal's structure and ground state.", "Learned potentials relaxed some other structures of this formula and put them higher, and DFT didn't calculate them, so one may still be lower.", "A non-collinear magnetic order, of which none was calculated, is likely to be lower."]}, "run_times": {"this_property": ["Our DFT code, r²SCAN single point with independent-particle optics (6 atoms, 720 k-points, 57 empty bands, spin-polarised): 12 min on 4 vCPUs (AMD EPYC)."]}}